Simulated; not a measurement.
{"formula": "KEuP3O9", "space_group": "P-6c2", "property": "magnetic ground state among collinear orders", "method": {"name": "r²SCAN", "program": "dft", "known_error": "On compounds whose moments are Eu's in our tests, it told rightly whether a magnet has a net moment or is an antiferromagnet in 40 of 65, gave a net moment to 25 of the 51 antiferromagnets, and gave moments to all 6 that have no magnetic order. Its competing phases and elements may have used any of our builds. Put on one zero, their energies agreed within 0.13 meV per atom in nine of ten, but about one magnetic run in fifty ended in another state."}, "notes": ["The moments are spins alone, and a site's is that within a sphere whose radius is about 0.4 of its atom's shortest bond.", "r²SCAN can make the volume of a compound of divalent Eu 5% too small.", "r²SCAN puts europium's filled 4f states too high, so the real gap may be much wider than r²SCAN's."], "caution": "Some of these results are doubtful; see the notes after them.", "structure": {"cell": {"a": 6.933, "c": 10.7}, "sites": [["K", "2a", 0, 0, 0], ["Eu", "2c", "1/3", "2/3", 0], ["P", "6k", 0.4304, 0.0746, 0.25], ["O", "6k", 0.449, 0.3142, 0.25], ["O", "12l", 0.0401, 0.3649, 0.1306]], "relaxed_in": "r²SCAN", "starting_structure": "a guess, made by putting other elements into another crystal's structure, and relaxing or resizing it with learned potentials"}, "values": {"magnetic_order": "ferromagnetic", "kind_of_order_is_decided_in_this_method": false, "net_moment_μB_per_formula_unit": 7.0, "magnetisation_T": 0.37, "site_moments_μB": {"Eu": 6.77}, "list_of_orders": [{"order": "parallel spins", "energy_meV_per_magnetic_atom": 0}, {"order": "spins opposed in none of the Eu–Eu pairs at 5.35 Å and 2/3 at 6.93 Å", "energy_meV_per_magnetic_atom": 0.0}, {"order": "spins opposed in half of the Eu–Eu pairs at 5.35 Å and none at 6.93 Å", "energy_meV_per_magnetic_atom": 0.1}, {"order": "spins opposed in half of the Eu–Eu pairs at 5.35 Å and 2/3 at 6.93 Å", "energy_meV_per_magnetic_atom": 0.1}, {"order": "spins opposed in all of the Eu–Eu pairs at 5.35 Å and 2/3 at 6.93 Å", "energy_meV_per_magnetic_atom": 0.2}]}, "ground_state": {"method": "r²SCAN", "program": "dft", "energy_above_hull_meV_per_atom": 38}, "notes_on_the_results": {"notes": ["By their coarse meshes of k-points, the list's energies can be several meV off.", "The lowest orders that were compared lie within 1 meV per magnetic atom of each other, so in this method the crystal would order only below about 10 K, if at all, unless other pairs of spins couple more strongly.", "Going by its formulas, the lowest mixture of competing phases holds more trivalent Eu than the crystal does. r²SCAN binds that ion too weakly, and so puts the crystal too low against that mixture.", "The magnetic order is undecided, since the lowest states are too close to rank with confidence. One of them has opposed spins and no net moment, and the values are for another.", "This is the lowest state found from six collinear starts. The list's distances and energies, per Eu, are from rougher runs with fewer k-points, on the structure relaxed from parallel spins. The gap depends on the order: in r²SCAN and on the same k-points, another state, with opposed spins and no net moment, has a gap that is 0.07 eV wider. The list leaves out further states, from +0.2 up."]}}